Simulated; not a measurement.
{"material": "amorphous Sc₂O₃", "defect": "interstitial C", "method": "These results are calculated by density functional theory, in the hybrid HSE06 unless a key names another functional. The film is modelled by 6 periodic cells, with no surface, which were chosen from 11 for a low energy and a wide gap. First the learned potential PET-MAD-S 1.6 quenched them from the melt at about 300 K/ps, with springs to keep hot anions from pairing. r²SCAN then aged each by keeping whichever of over 100 local disturbances lowered it, and r²SCAN+rVV10 relaxed it to zero stress. Plain r²SCAN then relaxed its atoms once more. Each site is a random hollow of a cell. The film only relaxes about the defect, and isn't melted or annealed with it, so an impurity that was there during growth may be bonded otherwise. The search can move the defect by a bond or more, and to another place at each charge. Our plane-wave PAW DFT code relaxed each charge at fixed volume and spin, first in r²SCAN (500 eV) from distorted starts and from the neighbouring charges' structures, and then in HSE06 (450 eV) from the best of those, at Γ. Spin–orbit coupling and zero-point motion are left out. Charged cells have Kumagai and Oba's correction, and vertical levels that of Gake et al., both in our own code, with the film's dielectric constants from perturbation theory in r²SCAN, at Γ in one to three of its cells.", "known_error": "In our tests, mostly on vacancies, H and main-group guests in oxides and nitrides, a site's thermodynamic level in HSE06 moved by 0.05 eV in VASP at the same structures (root mean square), by 0.2 in a cell four times as large, and by 0.2 with 60% more starts, which moved a mean of six sites by 0.1. Most hardly moved, and a few by 1 eV or more. Those starts moved HSE06's vertical levels by 0.4 eV, and formation energies in both HSE06 and r²SCAN by 0.2, apart from two sites in Si₃N₄. Where we compared them, HSE06's gaps of such cells lay from about 1.5 eV under measured ones (SiO₂ and AlN) to about 1 over (Nb₂O₅), so whether a level near an edge is in a real film's gap isn't settled.", "check_against_measurements": "In HSE06, eleven vertical levels in amorphous oxides were 0.9 eV from measured absorption, photoemission and detrapping energies (root mean square), which misses our bar of 0.6, though an absorption also has the attraction that these leave out. The error in a change was 1.2 eV, against 2.1 for predicting none. HSE06's thermodynamic levels in two silicate glasses failed against redox potentials in melts: under 80% of pairs were in order, and changes were worse than predicting none. A melt compensates each charge and these cells don't, and the errors follow the defect's charge, by about 1 eV for each unit.", "definitions": "A level is the Fermi level at which two relaxed charges are equal in energy, whatever barrier lies between them. A vertical level keeps the atoms of its first charge, and has no attraction between electron and hole. Each method's edges are its own highest filled and lowest empty levels of the same cell with nothing added. They can be tail states, and they and the film's own traps can lie on the miscoordinated atoms that a fast quench leaves. U is the level at which a charge gains an electron less that at which it loses one. It is given only at sites where every carrier is on or beside the defect, and the spin on the C changes in both steps with no bond between anions made or broken, so its mean needn't be the difference of the mean levels. A carrier counts as spread if under about half of it lies in a sphere of 15 atoms' volume. So small a cell can't hold a shallow, hydrogen-like state. A state with no unpaired electron is spin-restricted. Each method has its own state of each charge, which is the lowest that it found, except that one with a spread carrier has to be 0.7 eV lower to count, and one with a carrier trapped elsewhere 0.5 eV. Charges that weren't tried can be lower, as the film itself can trap further carriers. A bond is any contact within 0.45 Å of the covalent radii's sum that no third atom bridges at over 80°. Formation energies have the Fermi level at the method's own valence edge, and exchange atoms with graphite. They leave out what the glass itself gained, where undoing the defect shows a gain. If the C held all the change, its formal valence would be the charge. An atom's spin or share is that in its Voronoi cell.", "charges_tried": ["+4", "+3", "+2", "+1", "0", "−1", "−2", "−3", "−4"], "site": "4 of 6", "place_angstrom": [3.59, 10.09, 3.3], "the_host_cells_atoms_by_number_of_bonds_in_r2scan": {"O": {"3": 13, "4": 43, "5": 7}, "Sc": {"5": 8, "6": 32, "7": 2}}, "structure_before_relaxing_made_from_the_r2scan_host": {"lattice_angstrom": [[11.027, -0.122, -0.189], [-0.12, 10.62, 0.17], [-0.19, 0.171, 10.776]], "positions_angstrom": {"O1": [2.89, 3.08, 10.77], "O2": [1.71, 7.63, 6.31], "O3": [9.1, 9.19, 2.52], "O4": [2.95, 7.36, 9.34], "O5": [10.65, 0.15, 7.75], "O6": [8.34, 1.77, 1.38], "O7": [5.42, 10.42, 2.35], "O8": [5.38, 1.63, 0.07], "O9": [8.6, 3.64, 9.01], "O10": [4.48, 5.34, 0.27], "O11": [9.45, 4.36, 0.92], "O12": [4.14, 10.11, 10.25], "O13": [6.62, 3.95, 1.01], "O14": [6.63, 7.41, 5.62], "O15": [5.94, 8.07, 9.3], "O16": [0.76, 5.6, 4.47], "O17": [7.19, 2.51, 3.78], "O18": [2.58, 1.16, 2.16], "O19": [5.64, 10.41, 7.6], "O20": [5.43, 2.51, 8.28], "O21": [4.78, 2.36, 5.37], "O22": [0.58, 3.05, 1.67], "O23": [3.97, 7.84, 4.57], "O24": [7.42, 6.65, 0.58], "O25": [2.36, 10.09, 7.26], "O26": [10.72, 2.45, 6.21], "O27": [9.4, 1.03, 9.89], "O28": [2.3, 2.55, 6.88], "O29": [0.96, 5.65, 10.34], "O30": [1.84, 0.39, 9.85], "O31": [2.12, 5.39, 2.17], "O32": [0.4, 8.61, 9.09], "O33": [4.26, 7.55, 1.46], "O34": [9.73, 8.74, -0.01], "O35": [9.16, 7.34, 4.22], "O36": [3.1, 5.13, 5.84], "O37": [6.96, 10.06, 10.73], "O38": [10.52, 9.24, 5.62], "O39": [3.54, 4.68, 8.58], "O40": [1.35, 8.22, 3.77], "O41": [11.09, 0.06, 1.25], "O42": [9.83, 6.76, 6.66], "O43": [10.41, 6.72, 1.72], "O44": [6.25, 4.98, 9.05], "O45": [6.51, 7.95, 2.59], "O46": [0.88, 5.03, 7.56], "O47": [1.72, 0.42, 4.64], "O48": [4.54, 7.12, 7.3], "O49": [4.6, 2.7, 2.71], "O50": [0.0, 3.03, 9.31], "O51": [5.93, 4.58, 6.08], "O52": [9.88, 0.93, 3.95], "O53": [4.34, 10.42, 4.97], "O54": [9.8, 3.81, 3.63], "O55": [8.12, 8.81, 7.96], "O56": [1.45, 8.19, 0.75], "O57": [7.37, 5.39, 3.35], "O58": [1.94, 3.0, 3.96], "O59": [8.65, 4.44, 6.41], "O60": [4.61, 5.44, 3.57], "O61": [9.11, 6.43, 9.35], "O62": [7.87, 1.87, 6.7], "O63": [7.07, 10.08, 5.03], "Sc64": [2.46, 9.35, 9.08], "Sc65": [-0.14, 10.44, 10.15], "Sc66": [5.54, 8.98, 0.95], "Sc67": [8.99, 9.73, 4.45], "Sc68": [4.95, 6.31, 5.55], "Sc69": [5.68, 6.03, 1.89], "Sc70": [2.48, 6.34, 7.51], "Sc71": [3.37, 0.88, 0.34], "Sc72": [5.64, 3.76, 4.16], "Sc73": [2.7, 3.39, 2.0], "Sc74": [1.22, 3.93, 5.71], "Sc75": [6.25, 1.68, 1.88], "Sc76": [0.05, 4.94, 2.54], "Sc77": [2.6, 6.38, 3.9], "Sc78": [10.13, 2.63, 0.06], "Sc79": [8.93, -0.09, 0.85], "Sc80": [6.15, 0.87, 5.85], "Sc81": [5.58, 9.08, 4.0], "Sc82": [7.86, 8.22, 9.87], "Sc83": [9.63, 1.86, 7.99], "Sc84": [1.66, 4.04, 9.36], "Sc85": [8.2, 3.71, 2.39], "Sc86": [0.03, 7.37, 5.23], "Sc87": [7.08, 3.67, 7.59], "Sc88": [2.77, 6.6, 0.54], "Sc89": [10.04, 8.7, 7.46], "Sc90": [0.25, 8.77, 2.19], "Sc91": [6.23, 8.53, 7.34], "Sc92": [-0.27, 7.25, 10.59], "Sc93": [9.09, 2.5, 4.99], "Sc94": [2.58, 9.24, 5.36], "Sc95": [3.46, 1.41, 4.06], "Sc96": [4.05, 3.46, 6.97], "Sc97": [4.89, 3.71, 10.18], "Sc98": [5.78, 0.57, 9.27], "Sc99": [9.92, 5.15, 7.85], "Sc100": [8.43, 7.24, 2.36], "Sc101": [8.11, 6.07, 5.29], "Sc102": [7.8, 5.11, 10.37], "Sc103": [4.82, 6.47, 9.22], "Sc104": [1.11, 0.87, 6.58], "Sc105": [0.62, 1.41, 3.02], "C106": [3.59, 10.09, 3.3]}}, "gap_in_hse06_ev": 5.51, "gap_in_r2scan_ev": 4.25, "levels": [{"charges": "+4/+3", "above_valence_edge_in_hse06_ev": 3.96, "below_conduction_edge_in_hse06_ev": 1.55, "above_valence_edge_in_r2scan_ev": 3.04}, {"charges": "+3/+2", "above_valence_edge_in_hse06_ev": 2.66, "below_conduction_edge_in_hse06_ev": 2.86, "above_valence_edge_in_r2scan_ev": 1.72}, {"charges": "+2/+1", "above_valence_edge_in_hse06_ev": 3.64, "below_conduction_edge_in_hse06_ev": 1.87, "above_valence_edge_in_r2scan_ev": 2.82}, {"charges": "+1/0", "above_valence_edge_in_hse06_ev": 3.53, "below_conduction_edge_in_hse06_ev": 1.99, "above_valence_edge_in_r2scan_ev": 2.63, "notes_on_hse06": ["Here neither charge is the lowest anywhere in the gap."]}, {"charges": "0/−1", "above_valence_edge_in_hse06_ev": 3.53, "below_conduction_edge_in_hse06_ev": 1.99, "above_valence_edge_in_r2scan_ev": 2.76, "notes_on_hse06": ["Here neither charge is the lowest anywhere in the gap."]}, {"charges": "−1/−2", "above_valence_edge_in_hse06_ev": 3.23, "below_conduction_edge_in_hse06_ev": 2.29, "above_valence_edge_in_r2scan_ev": 2.49}, {"charges": "−2/−3", "above_valence_edge_in_hse06_ev": 4.42, "below_conduction_edge_in_hse06_ev": 1.09, "above_valence_edge_in_r2scan_ev": 3.44}, {"charges": "−3/−4", "above_valence_edge_in_hse06_ev": 3.6, "below_conduction_edge_in_hse06_ev": 1.92, "above_valence_edge_in_r2scan_ev": 2.86}, {"charges": "+4/+2", "above_valence_edge_in_hse06_ev": 3.31, "below_conduction_edge_in_hse06_ev": 2.2, "above_valence_edge_in_r2scan_ev": 2.38}, {"charges": "+2/0", "above_valence_edge_in_hse06_ev": 3.58, "below_conduction_edge_in_hse06_ev": 1.93, "above_valence_edge_in_r2scan_ev": 2.73}, {"charges": "0/−2", "above_valence_edge_in_hse06_ev": 3.38, "below_conduction_edge_in_hse06_ev": 2.14, "above_valence_edge_in_r2scan_ev": 2.63}, {"charges": "−2/−4", "above_valence_edge_in_hse06_ev": 4.01, "below_conduction_edge_in_hse06_ev": 1.51, "above_valence_edge_in_r2scan_ev": 3.15}, {"charges": "+2/−2", "above_valence_edge_in_hse06_ev": 3.48, "below_conduction_edge_in_hse06_ev": 2.03, "above_valence_edge_in_r2scan_ev": 2.68}], "vertical_levels": [{"from_charge": "+3", "to_charge": "+4", "above_valence_edge_in_hse06_ev": 1.43, "below_conduction_edge_in_hse06_ev": 4.08}, {"from_charge": "+3", "to_charge": "+2", "above_valence_edge_in_hse06_ev": 4.96, "below_conduction_edge_in_hse06_ev": 0.55}, {"from_charge": "+2", "to_charge": "+3", "above_valence_edge_in_hse06_ev": -0.14, "below_conduction_edge_in_hse06_ev": 5.65, "notes_on_hse06": ["Here it lies within the valence band."]}, {"from_charge": "+2", "to_charge": "+1", "above_valence_edge_in_hse06_ev": 5.23, "below_conduction_edge_in_hse06_ev": 0.29}, {"from_charge": "+1", "to_charge": "+2", "above_valence_edge_in_hse06_ev": 1.86, "below_conduction_edge_in_hse06_ev": 3.65}, {"from_charge": "+1", "to_charge": "0", "above_valence_edge_in_hse06_ev": 4.78, "below_conduction_edge_in_hse06_ev": 0.73}, {"from_charge": "0", "to_charge": "+1", "above_valence_edge_in_hse06_ev": 2.14, "below_conduction_edge_in_hse06_ev": 3.38}, {"from_charge": "0", "to_charge": "−1", "above_valence_edge_in_hse06_ev": 5.61, "below_conduction_edge_in_hse06_ev": -0.09, "notes_on_hse06": ["Here it lies within the conduction band."]}, {"from_charge": "−1", "to_charge": "0", "above_valence_edge_in_hse06_ev": 1.72, "below_conduction_edge_in_hse06_ev": 3.79}, {"from_charge": "−1", "to_charge": "−2", "above_valence_edge_in_hse06_ev": 4.51, "below_conduction_edge_in_hse06_ev": 1.01}, {"from_charge": "−2", "to_charge": "−1", "above_valence_edge_in_hse06_ev": 1.97, "below_conduction_edge_in_hse06_ev": 3.55}, {"from_charge": "−3", "to_charge": "−2", "above_valence_edge_in_hse06_ev": 1.76, "below_conduction_edge_in_hse06_ev": 3.75}, {"from_charge": "−3", "to_charge": "−4", "above_valence_edge_in_hse06_ev": 4.69, "below_conduction_edge_in_hse06_ev": 0.82}, {"from_charge": "−4", "to_charge": "−3", "above_valence_edge_in_hse06_ev": 2.62, "below_conduction_edge_in_hse06_ev": 2.89}], "u_by_charge_in_hse06_ev": {"+3": -1.3, "+2": 0.98, "+1": -0.12, "0": 0.0, "−1": -0.3, "−2": 1.19, "−3": -0.83}, "states_in_hse06": [{"charge": "+4", "unpaired_electrons": 0, "lowest_of_the_charges_tried_at_fermi_levels": "below 3.31 eV", "formation_energy_in_r2scan_ev": -6.04, "correction_included_in_hse06_ev": 1.44, "bonds_of_the_added_C": "O at 1.25, O at 1.29, O at 1.30 Å", "unpaired_electrons_tried_in_either_method": [0], "starts": {"HSE06": 1, "r²SCAN": 9}, "largest_force_ev_per_angstrom": 0.018, "relaxed_positions_of_atoms_that_moved_over_0.15_angstrom": {"O2": [1.74, 7.53, 6.2], "O3": [9.24, 9.27, 2.52], "O5": [10.47, 0.12, 7.72], "O6": [8.27, 1.7, 1.52], "O7": [5.21, 10.33, 2.31], "O9": [8.68, 3.76, 8.86], "O11": [9.52, 4.22, 0.9], "O12": [4.14, 10.14, 10.06], "O13": [6.56, 3.84, 1.21], "O15": [5.87, 8.04, 9.47], "O17": [7.26, 2.58, 3.9], "O18": [3.14, 0.14, 2.04], "O21": [4.91, 2.16, 5.49], "O22": [0.85, 3.15, 1.61], "O25": [2.19, 10.13, 7.0], "O26": [10.74, 2.54, 6.33], "O28": [2.42, 2.44, 6.39], "O29": [0.99, 5.72, 10.51], "O30": [1.82, 0.37, 9.66], "O31": [2.19, 5.52, 2.26], "O35": [9.11, 7.53, 4.26], "O41": [11.05, 0.4, 1.26], "O47": [1.55, 0.47, 4.39], "O49": [4.46, 2.54, 2.85], "O50": [0.1, 2.95, 9.45], "O51": [5.81, 4.49, 6.14], "O52": [9.94, 0.92, 4.38], "O53": [4.05, 10.4, 4.16], "O54": [10.06, 3.41, 3.46], "O55": [8.02, 8.68, 7.96], "O57": [7.68, 5.46, 3.32], "O60": [4.75, 5.39, 3.6], "Sc64": [2.39, 9.37, 8.85], "Sc66": [5.5, 8.84, 0.61], "Sc71": [3.37, 0.84, 0.07], "Sc73": [2.85, 3.61, 2.02], "Sc75": [6.27, 1.85, 1.81], "Sc77": [2.53, 6.4, 4.03], "Sc78": [10.36, 2.47, 0.2], "Sc80": [6.45, 0.91, 5.89], "Sc81": [5.75, 8.74, 4.05], "Sc84": [1.65, 4.13, 9.54], "Sc90": [0.28, 8.94, 2.19], "Sc91": [6.13, 8.46, 7.42], "Sc93": [9.1, 2.64, 5.11], "Sc94": [2.39, 9.2, 5.22], "Sc95": [3.14, 1.71, 4.59], "Sc102": [7.95, 5.08, 10.34], "Sc104": [0.62, 0.66, 6.27], "Sc105": [0.32, 1.72, 3.19], "C106": [4.05, 10.51, 2.87]}}, {"charge": "+3", "unpaired_electrons": 1, "carriers": "on or beside the defect", "formation_energy_in_r2scan_ev": -3.0, "correction_included_in_hse06_ev": 0.83, "bonds_of_the_added_C": "O at 1.31, O at 1.38, O at 1.38 Å", "atoms_with_most_spin": [{"atom": "C106", "spin": 0.53}, {"atom": "O18", "spin": 0.12, "from_the_added_atom_angstrom": 1.3, "bonds": "C at 1.31, Sc at 2.04, Sc at 2.77 Å"}, {"atom": "O7", "spin": 0.1, "from_the_added_atom_angstrom": 1.4, "bonds": "C at 1.38, Sc at 2.19, Sc at 2.22, Sc at 2.44 Å"}], "other_minima": [{"uncorrected_energy_over_this_in_hse06_ev": 0.9, "unpaired_electrons": 1}], "unpaired_electrons_tried_in_either_method": [1], "starts": {"HSE06": 2, "r²SCAN": 20}, "largest_force_ev_per_angstrom": 0.047, "relaxed_positions_of_atoms_that_moved_over_0.15_angstrom": {"O1": [2.8, 2.9, 10.74], "O2": [1.79, 7.51, 6.18], "O10": [4.17, 4.92, 0.58], "O13": [6.62, 3.95, 1.2], "O18": [3.24, 0.16, 2.09], "O21": [4.88, 2.2, 5.42], "O22": [0.72, 3.16, 1.49], "O25": [2.24, 10.08, 7.02], "O28": [2.39, 2.37, 6.3], "O29": [0.96, 5.71, 10.49], "O30": [1.85, 0.33, 9.67], "O31": [2.15, 5.56, 2.27], "O33": [4.62, 7.26, 0.7], "O35": [9.13, 7.52, 4.28], "O39": [3.46, 4.53, 8.58], "O41": [11.11, 0.21, 1.33], "O44": [6.15, 5.0, 9.21], "O47": [1.57, 0.46, 4.39], "O48": [4.6, 7.01, 7.41], "O50": [-0.06, 3.17, 9.28], "O52": [9.88, 0.91, 4.22], "O53": [4.16, 10.41, 4.25], "O54": [10.05, 3.45, 3.48], "O57": [7.67, 5.46, 3.36], "O58": [1.9, 3.06, 3.72], "Sc64": [2.42, 9.33, 8.87], "Sc66": [5.63, 8.91, 0.79], "Sc69": [5.72, 5.88, 1.83], "Sc71": [3.39, 0.77, 0.15], "Sc73": [2.89, 3.67, 1.85], "Sc75": [6.26, 1.87, 1.79], "Sc77": [2.53, 6.36, 4.08], "Sc80": [6.39, 0.92, 5.86], "Sc81": [5.7, 8.78, 4.09], "Sc84": [1.62, 4.1, 9.5], "Sc94": [2.44, 9.2, 5.19], "Sc95": [3.18, 1.69, 4.39], "Sc97": [4.76, 3.66, 10.09], "Sc103": [4.79, 6.59, 9.41], "Sc104": [0.79, 0.69, 6.3], "Sc105": [0.32, 1.7, 3.1], "C106": [4.15, 10.27, 2.88]}}, {"charge": "+2", "unpaired_electrons": 0, "carriers": "on or beside the defect", "lowest_of_the_charges_tried_at_fermi_levels": "above 3.31 eV and below 3.48 eV", "formation_energy_in_r2scan_ev": -1.28, "correction_included_in_hse06_ev": 0.41, "bonds_of_the_added_C": "O at 1.27, O at 1.32, Sc at 2.86 Å", "other_minima": [{"uncorrected_energy_over_this_in_hse06_ev": 0.17, "unpaired_electrons": 0}, {"uncorrected_energy_over_this_in_hse06_ev": 0.28, "unpaired_electrons": 0}], "unpaired_electrons_tried_in_either_method": [0, 2], "starts": {"HSE06": 3, "r²SCAN": 36}, "largest_force_ev_per_angstrom": 0.017, "relaxed_positions_of_atoms_that_moved_over_0.15_angstrom": {"O1": [2.85, 2.85, 10.82], "O2": [1.78, 7.51, 6.14], "O6": [8.19, 1.68, 1.51], "O9": [8.65, 3.77, 8.83], "O10": [4.13, 4.8, 0.81], "O11": [9.53, 4.22, 0.89], "O12": [4.2, 10.11, 10.1], "O15": [6.18, 7.97, 9.11], "O16": [0.59, 5.55, 4.51], "O18": [2.66, -0.64, 1.7], "O21": [4.89, 2.36, 5.56], "O22": [0.84, 3.18, 1.63], "O24": [7.68, 6.65, 0.56], "O25": [2.12, 10.08, 7.06], "O28": [2.41, 2.4, 6.46], "O29": [1.07, 5.71, 10.54], "O31": [2.12, 5.59, 2.33], "O33": [4.93, 7.02, 0.43], "O34": [9.89, 8.85, 0.08], "O35": [9.12, 7.52, 4.26], "O40": [1.21, 8.25, 3.76], "O41": [10.94, 0.47, 1.32], "O45": [6.37, 7.84, 2.52], "O47": [1.6, 0.44, 4.37], "O49": [4.42, 2.46, 2.88], "O50": [0.07, 2.92, 9.45], "O52": [9.92, 0.89, 4.38], "O54": [10.01, 3.37, 3.44], "O56": [1.63, 8.24, 0.96], "O57": [7.67, 5.42, 3.29], "O59": [8.62, 4.44, 6.26], "O61": [9.29, 6.46, 9.34], "Sc64": [2.48, 9.38, 8.88], "Sc66": [5.54, 8.85, 0.84], "Sc69": [5.83, 5.82, 1.84], "Sc71": [3.46, 0.73, 0.25], "Sc73": [2.89, 3.65, 2.0], "Sc75": [6.16, 1.55, 2.01], "Sc77": [2.47, 6.4, 4.11], "Sc78": [10.36, 2.46, 0.23], "Sc84": [1.66, 4.06, 9.57], "Sc88": [2.95, 6.5, 0.57], "Sc90": [0.1, 9.04, 2.29], "Sc91": [6.36, 8.56, 7.25], "Sc93": [9.03, 2.59, 5.11], "Sc94": [2.52, 9.27, 5.22], "Sc95": [3.27, 1.62, 4.58], "Sc104": [0.68, 0.67, 6.27], "Sc105": [0.33, 1.78, 3.24], "C106": [2.73, 8.81, 1.42]}}, {"charge": "+1", "unpaired_electrons": 1, "carriers": "on or beside the defect", "formation_energy_in_r2scan_ev": 1.54, "correction_included_in_hse06_ev": 0.12, "bonds_of_the_added_C": "O at 1.34, O at 1.40, Sc at 2.20 Å", "atoms_with_most_spin": [{"atom": "C106", "spin": 0.5}, {"atom": "O18", "spin": 0.11, "from_the_added_atom_angstrom": 1.3, "bonds": "C at 1.34, Sc at 2.11, Sc at 2.21 Å"}], "other_minima": [{"uncorrected_energy_over_this_in_hse06_ev": 0.12, "unpaired_electrons": 1}, {"uncorrected_energy_over_this_in_hse06_ev": 0.52, "unpaired_electrons": 1}], "unpaired_electrons_tried_in_either_method": [1], "starts": {"HSE06": 3, "r²SCAN": 46}, "largest_force_ev_per_angstrom": 0.043, "relaxed_positions_of_atoms_that_moved_over_0.15_angstrom": {"O1": [2.83, 2.87, 10.73], "O2": [1.8, 7.52, 6.18], "O7": [5.57, 10.64, 2.56], "O10": [4.17, 4.88, 0.63], "O12": [4.19, 10.11, 9.99], "O18": [3.39, 0.32, 2.27], "O22": [0.77, 3.14, 1.57], "O25": [2.22, 10.06, 7.14], "O28": [2.3, 2.44, 6.62], "O29": [0.99, 5.66, 10.49], "O31": [2.15, 5.55, 2.29], "O33": [4.67, 7.21, 0.61], "O35": [9.14, 7.52, 4.26], "O41": [11.11, 0.25, 1.33], "O44": [6.16, 4.98, 9.2], "O47": [1.65, 0.46, 4.48], "O52": [9.85, 0.93, 4.16], "O54": [10.06, 3.48, 3.49], "O57": [7.66, 5.49, 3.33], "O58": [1.99, 2.98, 3.81], "O60": [4.76, 5.46, 3.56], "Sc69": [5.76, 5.91, 1.81], "Sc71": [3.45, 0.71, 0.2], "Sc73": [2.9, 3.66, 1.86], "Sc75": [6.32, 1.92, 1.81], "Sc77": [2.51, 6.4, 4.08], "Sc78": [10.25, 2.58, 0.14], "Sc85": [8.35, 3.78, 2.42], "Sc97": [4.77, 3.65, 10.11], "Sc103": [4.8, 6.57, 9.34], "Sc104": [0.95, 0.79, 6.43], "Sc105": [0.37, 1.7, 3.17], "C106": [4.32, 10.15, 2.19]}}, {"charge": "0", "unpaired_electrons": 0, "carriers": "on or beside the defect", "formation_energy_in_r2scan_ev": 4.18, "bonds_of_the_added_C": "O at 1.27, Sc at 2.22, Sc at 2.45 Å", "other_minima": [{"uncorrected_energy_over_this_in_hse06_ev": 0.15, "unpaired_electrons": 0}, {"uncorrected_energy_over_this_in_hse06_ev": 0.3, "unpaired_electrons": 2}, {"uncorrected_energy_over_this_in_hse06_ev": 1.46, "unpaired_electrons": 2, "carriers": "some trapped elsewhere in the film"}], "unpaired_electrons_tried_in_either_method": [0, 2], "starts": {"HSE06": 4, "r²SCAN": 38}, "largest_force_ev_per_angstrom": 0.026, "relaxed_positions_of_atoms_that_moved_over_0.15_angstrom": {"O1": [2.82, 2.88, 10.76], "O2": [1.8, 7.53, 6.18], "O7": [6.15, 10.52, 2.41], "O10": [4.15, 4.92, 0.62], "O12": [4.21, 10.11, 9.95], "O14": [6.72, 7.24, 5.73], "O15": [6.11, 8.01, 9.11], "O18": [3.24, 0.31, 2.28], "O22": [0.69, 3.13, 1.51], "O25": [2.22, 10.05, 7.12], "O28": [2.37, 2.37, 6.42], "O31": [2.13, 5.55, 2.27], "O33": [4.67, 7.3, 0.6], "O35": [9.16, 7.48, 4.28], "O39": [3.45, 4.55, 8.61], "O41": [11.09, 0.17, 1.37], "O44": [6.13, 4.99, 9.19], "O45": [6.34, 7.85, 2.56], "O47": [1.58, 0.44, 4.46], "O50": [-0.09, 3.15, 9.26], "O52": [9.77, 0.89, 4.12], "O54": [10.03, 3.47, 3.5], "O57": [7.65, 5.44, 3.38], "O58": [1.91, 3.0, 3.74], "O63": [7.02, 9.89, 5.17], "Sc71": [3.49, 0.69, 0.22], "Sc73": [2.89, 3.64, 1.86], "Sc77": [2.55, 6.37, 4.06], "Sc81": [5.48, 9.16, 3.87], "Sc91": [6.39, 8.57, 7.23], "Sc95": [3.32, 1.56, 4.29], "Sc103": [4.82, 6.62, 9.3], "Sc104": [0.91, 0.74, 6.38], "Sc105": [0.31, 1.67, 3.12], "C106": [3.92, 9.98, 2.17]}}, {"charge": "−1", "unpaired_electrons": 1, "carriers": "on or beside the defect", "formation_energy_in_r2scan_ev": 6.94, "correction_included_in_hse06_ev": -0.05, "bonds_of_the_added_C": "O at 1.40, Sc at 2.18, Sc at 2.43, Sc at 2.55, Sc at 2.58 Å", "atoms_with_most_spin": [{"atom": "C106", "spin": 0.58}, {"atom": "O7", "spin": 0.16, "from_the_added_atom_angstrom": 1.4, "bonds": "C at 1.40, Sc at 2.06, Sc at 2.30, Sc at 2.36, Sc at 2.73 Å"}], "other_minima": [{"uncorrected_energy_over_this_in_hse06_ev": 0.14, "unpaired_electrons": 1}], "unpaired_electrons_tried_in_either_method": [1, 3], "starts": {"HSE06": 2, "r²SCAN": 45}, "largest_force_ev_per_angstrom": 0.02, "relaxed_positions_of_atoms_that_moved_over_0.15_angstrom": {"O2": [1.52, 7.72, 6.46], "O7": [6.32, 10.48, 2.48], "O9": [8.7, 3.7, 8.85], "O10": [4.64, 5.4, 0.13], "O14": [6.45, 7.35, 5.51], "O15": [6.21, 7.83, 8.95], "O23": [3.81, 7.86, 4.45], "O27": [9.18, 0.97, 9.85], "O28": [2.21, 2.62, 7.27], "O29": [0.99, 5.6, 10.13], "O30": [1.86, 0.24, 10.12], "O32": [0.47, 8.63, 9.23], "O33": [4.1, 7.41, 1.54], "O36": [3.03, 5.0, 5.98], "O37": [6.9, 9.88, 10.71], "O40": [1.21, 8.46, 3.73], "O41": [10.93, 0.19, 1.21], "O48": [4.3, 7.1, 7.18], "O50": [0.08, 2.68, 9.5], "O51": [5.78, 4.56, 6.11], "O53": [4.42, 10.32, 5.11], "O55": [8.36, 8.91, 7.96], "O56": [1.53, 7.85, 1.05], "O57": [7.53, 5.49, 3.26], "O59": [8.55, 4.5, 6.29], "O60": [4.75, 5.42, 3.53], "O63": [7.09, 9.94, 5.29], "Sc66": [5.43, 8.91, 1.06], "Sc68": [4.65, 6.24, 5.45], "Sc71": [3.47, 0.85, 0.47], "Sc74": [1.23, 4.07, 5.61], "Sc75": [6.21, 1.86, 1.88], "Sc77": [2.62, 7.16, 2.96], "Sc78": [10.15, 2.49, 0.2], "Sc79": [8.76, -0.07, 0.87], "Sc81": [5.62, 8.95, 4.12], "Sc84": [1.66, 3.78, 9.15], "Sc88": [2.82, 6.29, 0.27], "Sc89": [10.26, 8.7, 7.44], "Sc90": [0.07, 8.86, 2.09], "Sc91": [6.56, 8.62, 7.16], "Sc94": [2.55, 9.25, 5.53], "Sc95": [3.58, 1.23, 3.91], "Sc103": [4.89, 6.43, 8.98], "C106": [4.92, 10.54, 2.42]}}, {"charge": "−2", "unpaired_electrons": 0, "carriers": "on or beside the defect", "lowest_of_the_charges_tried_at_fermi_levels": "above 3.48 eV and below 4.01 eV", "formation_energy_in_r2scan_ev": 9.43, "correction_included_in_hse06_ev": 0.07, "bonds_of_the_added_C": "O at 1.54, Sc at 2.13, Sc at 2.26, Sc at 2.27, Sc at 2.37, Sc at 2.50 Å", "unpaired_electrons_tried_in_either_method": [0, 2], "starts": {"HSE06": 1, "r²SCAN": 31}, "largest_force_ev_per_angstrom": 0.033, "relaxed_positions_of_atoms_that_moved_over_0.15_angstrom": {"O2": [1.44, 7.74, 6.52], "O5": [10.8, 0.19, 7.78], "O7": [6.39, 10.41, 2.46], "O9": [8.7, 3.69, 8.84], "O10": [4.66, 5.48, 0.14], "O14": [6.49, 7.32, 5.55], "O15": [6.4, 7.61, 8.77], "O19": [5.77, 10.21, 7.75], "O20": [5.52, 2.25, 7.95], "O21": [4.65, 2.27, 5.32], "O23": [3.8, 7.89, 4.47], "O25": [2.34, 10.16, 7.4], "O27": [9.19, 0.95, 9.84], "O28": [2.23, 2.63, 7.28], "O29": [1.03, 5.61, 10.12], "O30": [1.87, 0.23, 10.16], "O32": [0.49, 8.62, 9.26], "O33": [4.08, 7.45, 1.58], "O36": [3.03, 5.0, 5.98], "O37": [6.9, 9.84, 10.67], "O40": [1.2, 8.45, 3.74], "O41": [10.92, 0.18, 1.21], "O44": [6.25, 4.76, 9.05], "O47": [1.85, 0.41, 4.74], "O48": [4.23, 7.07, 7.17], "O50": [0.08, 2.7, 9.51], "O51": [5.78, 4.55, 6.09], "O53": [4.4, 10.31, 5.31], "O55": [8.49, 8.97, 8.01], "O56": [1.52, 7.85, 1.06], "O57": [7.49, 5.48, 3.24], "O59": [8.55, 4.47, 6.28], "O63": [7.09, 9.99, 5.34], "Sc66": [5.42, 9.0, 1.12], "Sc68": [4.67, 6.28, 5.44], "Sc71": [3.52, 0.83, 0.5], "Sc74": [1.23, 4.08, 5.62], "Sc77": [2.63, 7.16, 2.99], "Sc78": [10.14, 2.47, 0.21], "Sc79": [8.74, -0.09, 0.87], "Sc80": [6.02, 0.88, 6.14], "Sc84": [1.67, 3.78, 9.17], "Sc88": [2.83, 6.33, 0.29], "Sc89": [10.36, 8.7, 7.42], "Sc90": [0.06, 8.85, 2.1], "Sc91": [6.76, 8.64, 7.09], "Sc94": [2.56, 9.25, 5.58], "Sc95": [3.67, 1.13, 3.88], "Sc103": [4.91, 6.41, 8.93], "Sc104": [1.18, 1.01, 6.63], "C106": [4.85, 10.54, 2.48]}}, {"charge": "−3", "unpaired_electrons": 1, "carriers": "on or beside the defect", "formation_energy_in_r2scan_ev": 12.87, "correction_included_in_hse06_ev": 0.28, "bonds_of_the_added_C": "Sc at 2.11, Sc at 2.24, Sc at 2.27, Sc at 2.40, Sc at 2.43 Å", "atoms_with_most_spin": [{"atom": "C106", "spin": 0.68}], "unpaired_electrons_tried_in_either_method": [1], "starts": {"HSE06": 1, "r²SCAN": 30}, "largest_force_ev_per_angstrom": 0.039, "relaxed_positions_of_atoms_that_moved_over_0.15_angstrom": {"O2": [1.43, 7.78, 6.48], "O3": [9.28, 9.05, 2.63], "O7": [7.17, 10.48, 2.77], "O9": [8.69, 3.7, 8.88], "O10": [4.63, 5.51, 0.19], "O15": [6.34, 7.66, 8.85], "O16": [0.9, 5.69, 4.37], "O18": [2.43, 1.2, 2.18], "O19": [5.72, 10.24, 7.81], "O20": [5.53, 2.28, 7.99], "O22": [0.5, 3.06, 1.83], "O25": [2.35, 10.17, 7.41], "O27": [9.2, 0.97, 9.84], "O28": [2.27, 2.67, 7.28], "O29": [1.01, 5.65, 10.09], "O30": [1.81, 0.29, 10.12], "O31": [2.07, 5.33, 2.0], "O33": [4.01, 7.42, 1.71], "O35": [9.26, 6.79, 3.99], "O36": [3.08, 5.05, 6.01], "O37": [6.86, 9.84, 10.79], "O38": [10.17, 9.19, 5.38], "O41": [10.92, 0.18, 1.25], "O44": [6.24, 4.78, 9.07], "O48": [4.28, 7.1, 7.2], "O50": [0.07, 2.77, 9.49], "O52": [9.84, 1.1, 3.95], "O53": [4.37, 10.37, 5.3], "O54": [9.7, 3.94, 3.65], "O55": [8.42, 9.0, 8.04], "O56": [1.51, 8.02, 0.78], "O57": [7.13, 5.24, 3.36], "O63": [7.02, 10.02, 5.46], "Sc66": [5.32, 8.95, 1.17], "Sc67": [8.72, 10.06, 4.31], "Sc68": [4.8, 6.31, 5.51], "Sc71": [3.48, 0.84, 0.51], "Sc74": [1.3, 4.1, 5.63], "Sc75": [6.26, 1.51, 2.03], "Sc77": [2.75, 6.84, 3.29], "Sc78": [10.12, 2.48, 0.2], "Sc79": [8.75, -0.13, 1.03], "Sc80": [5.99, 0.91, 6.19], "Sc81": [5.6, 9.22, 4.09], "Sc84": [1.68, 3.85, 9.2], "Sc86": [-0.03, 7.41, 5.07], "Sc88": [2.78, 6.42, 0.34], "Sc89": [10.22, 8.75, 7.3], "Sc91": [6.7, 8.65, 7.13], "Sc93": [9.1, 2.64, 5.06], "Sc94": [2.59, 9.26, 5.57], "Sc95": [3.61, 1.2, 3.92], "Sc97": [4.89, 3.78, 10.36], "Sc98": [5.83, 0.45, 9.4], "Sc101": [8.01, 5.94, 5.17], "Sc103": [4.88, 6.41, 9.0], "Sc104": [1.23, 1.06, 6.67], "C106": [4.64, 10.45, 2.48]}}, {"charge": "−4", "unpaired_electrons": 0, "carriers": "on or beside the defect", "lowest_of_the_charges_tried_at_fermi_levels": "above 4.01 eV", "formation_energy_in_r2scan_ev": 15.73, "correction_included_in_hse06_ev": 0.69, "bonds_of_the_added_C": "Sc at 2.07, Sc at 2.18, Sc at 2.18, Sc at 2.29, Sc at 2.34 Å", "unpaired_electrons_tried_in_either_method": [0], "starts": {"HSE06": 1, "r²SCAN": 15}, "largest_force_ev_per_angstrom": 0.01, "relaxed_positions_of_atoms_that_moved_over_0.15_angstrom": {"O2": [1.49, 7.76, 6.46], "O3": [9.34, 9.01, 2.66], "O5": [10.78, 0.21, 7.69], "O6": [8.42, 1.88, 1.25], "O7": [7.35, 10.51, 2.84], "O10": [4.63, 5.51, 0.18], "O14": [6.66, 7.24, 5.63], "O15": [6.31, 7.69, 8.89], "O16": [0.89, 5.68, 4.39], "O18": [2.38, 1.28, 2.15], "O19": [5.7, 10.23, 7.81], "O20": [5.53, 2.28, 7.98], "O21": [4.64, 2.3, 5.32], "O22": [0.45, 3.08, 1.78], "O27": [9.24, 0.97, 9.84], "O28": [2.27, 2.66, 7.25], "O29": [0.99, 5.65, 10.09], "O30": [1.82, 0.28, 10.12], "O31": [2.06, 5.33, 2.0], "O33": [3.99, 7.38, 1.73], "O35": [9.27, 6.77, 4.01], "O36": [3.1, 5.04, 5.99], "O37": [6.86, 9.88, 10.82], "O38": [10.22, 9.17, 5.41], "O44": [6.24, 4.78, 9.06], "O48": [4.33, 7.08, 7.19], "O50": [0.08, 2.8, 9.45], "O52": [9.87, 1.1, 3.98], "O53": [4.39, 10.36, 5.29], "O54": [9.66, 3.93, 3.66], "O55": [8.4, 9.0, 8.04], "O56": [1.51, 8.02, 0.77], "O57": [7.13, 5.24, 3.35], "O63": [7.02, 9.99, 5.47], "Sc66": [5.26, 8.95, 1.16], "Sc67": [8.74, 10.04, 4.33], "Sc71": [3.5, 0.8, 0.55], "Sc74": [1.3, 4.09, 5.63], "Sc75": [6.26, 1.38, 2.02], "Sc77": [2.77, 6.8, 3.31], "Sc79": [8.81, -0.14, 1.06], "Sc80": [5.97, 0.89, 6.18], "Sc81": [5.6, 9.28, 4.01], "Sc84": [1.7, 3.85, 9.19], "Sc88": [2.77, 6.42, 0.34], "Sc89": [10.21, 8.75, 7.32], "Sc91": [6.66, 8.63, 7.13], "Sc94": [2.61, 9.24, 5.53], "Sc95": [3.63, 1.12, 3.81], "Sc97": [4.89, 3.77, 10.37], "Sc98": [5.83, 0.45, 9.41], "Sc101": [8.03, 5.88, 5.16], "Sc103": [4.88, 6.41, 9.0], "Sc104": [1.24, 1.04, 6.62], "C106": [4.62, 10.45, 2.45]}}]}